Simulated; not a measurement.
{"material": "TaPt₂ on CdZnTe₂(001)", "family": "metallic compounds on III–V and II–VI semiconductors", "design": {"semiconductor": "CdZnTe2", "face": "(001)", "contact": "TaPt2"}, "name": "TaPt₂ on CdZnTe₂(001)", "semiconductor": "CdZnTe2", "semiconductor_face": "(001)", "contact": "TaPt2", "contact_structure": "relaxed from COD 1523693", "contact_space_group": "Cmcm", "spin": "none, so any magnetic order is left out", "terminating_element": null, "segregated_element": null, "method": "Periodic cells of alternating semiconductor and contact, each with two interfaces and its own orientation of the contact, which takes the strain. The learned potential PET-MAD chose each cell's endings and arrangement. Our DFT code then relaxed all but the semiconductor's middle in r²SCAN (PAW, 480 eV). A barrier joins r²SCAN's Fermi level to the bulk's HSE06 band edges through the electrostatic potential in that middle, with spin–orbit coupling in the valence edge. It and the interface energy are means of the cell's two interfaces. The interface energy is against the bulk semiconductor and the strained contact, whose strain energy is the learned potential's, at the chemical potentials given, which are in the middle of any range that is left free, and against the pure element for any added atoms. That with no reservoir has each cell at the potentials that favour it least, of those that the two crystals allow with the difference between the two mixed elements held as given. A relaxation has settled once its forces are under 0.12 eV/Å and the next step promises under 0.03 eV, or once they are under 0.35 eV/Å and two steps have gained under 0.03 eV.", "check_against_measurements": {"summary": "This method failed its comparison with measurements on such contacts. Against 47 published barriers of cleanly laid contacts on III–V crystals, nearly all pure metals and two on an antimony-covered face, it was 0.30 eV off (root mean square), and 0.19 eV too low on average. The difference between two contacts on one crystal was 0.22 eV off, which is worse than the 0.17 eV of predicting none, though the difference between two semiconductors under one metal did beat that. These compounds, the ordered alloys and interface energies are unchecked. So these values are this method's, and aren't known to be a real contact's.", "properties": {}}, "notes": ["every interface is clean and at 0 K; the search lets the outer 3 to 4 Å of each crystal mix, which for a reactive metal can take up most or all of the contact, as that may be only 11 Å thick", "the search is short and can miss the lowest arrangement, and the barriers have no image lowering or band bending", "the k-mesh is shifted to leave out the zone's centre, so states at a band's very edge aren't sampled; a negative barrier means that the Fermi level lies in the band, and its size is rough", "VASP supplied the band edges' small steps from the k-mesh to the true extrema, and the spin–orbit shift", "the two mixed elements' chemical potentials differ as the energies of formation of CdTe and ZnTe do, or as nearly as the contact allows", "CdZnTe₂ is an ordered crystal, which stands for the alloy with equal parts", "a parent compound's calculated gap is 0.2 to 0.4 eV too narrow, so this crystal's is probably narrower than the real alloy's", "the comparison with measurements above has no II–VI crystal; in a separate one, electron barriers on ZnS, ZnTe and CdTe were nearly 0.4 eV too low"], "caution": "Some of these results are doubtful; see the notes after them.", "electron_barrier_eV": 0.8, "hole_barrier_eV": 0.67, "hse06_band_gap_eV": 1.48, "interface_energy_J_per_m2": 1.24, "interface_energy_with_no_reservoir_J_per_m2": 1.73, "values_are": "means over the cells", "cells_without_a_result": 0, "barrier_standard_error_eV": 0.1, "barrier_standard_error_is": "from the difference between a cell's two interfaces", "chemical_potentials_against_the_elements_eV": {"Cd": -0.56, "Zn": -0.56, "Te": -0.56, "Ta": -1.23, "Pt": -0.61}, "cells": [{"contact_face": "(111)", "contact_strains_percent": [4.3, -6.7], "area_angstrom2": 59.9, "formula": "Cd13Pt40Ta16Te24Zn16", "electron_barrier_eV": 0.73, "hole_barrier_eV": 0.74, "interface_energy_J_per_m2": 1.04, "rough_electron_barriers_at_the_semiconductors_upper_and_lower_faces_from_the_field_in_its_middle_eV": [0.67, 0.8], "k_mesh": [4, 4, 1], "largest_force_eV_per_angstrom": 0.079, "relaxation_settled": true, "thickest_mixed_layer_angstrom": 0.0, "contact_atoms": 56, "contact_atoms_over_3.6_angstrom_from_the_semiconductors": 33, "structure_from_the_learned_potential": {"lattice_angstrom": [[4.468, 4.468, 0.0], [-8.936, 4.468, 0.0], [-0.613, -2.016, 42.244]], "species": ["Pt", "Pt", "Ta", "Ta", "Ta", "Ta", "Pt", "Pt", "Pt", "Pt", "Pt", "Pt", "Pt", "Pt", "Zn", "Zn", "Zn", "Zn", "Te", "Te", "Te", "Cd", "Cd", "Cd", "Te", "Te", "Te", "Zn", "Zn", "Zn", "Te", "Te", "Te", "Cd", "Cd", "Cd", "Te", "Te", "Te", "Zn", "Zn", "Zn", "Te", "Te", "Te", "Cd", "Cd", "Cd", "Te", "Te", "Te", "Zn", "Zn", "Zn", "Te", "Te", "Te", "Cd", "Cd", "Cd", "Te", "Te", "Te", "Cd", "Zn", "Zn", "Zn", "Pt", "Pt", "Pt", "Pt", "Pt", "Pt", "Pt", "Pt", "Ta", "Ta", "Ta", "Ta", "Pt", "Pt", "Pt", "Pt", "Pt", "Pt", "Pt", "Pt", "Ta", "Ta", "Ta", "Ta", "Pt", "Pt", "Pt", "Pt", "Pt", "Pt", "Pt", "Pt", "Ta", "Ta", "Ta", "Ta", "Pt", "Pt", "Pt", "Pt", "Pt", "Pt"], "cartesian_positions_angstrom": [[0.086, 6.45, -18.766], [-6.611, 6.469, -18.759], [-2.477, 6.612, -17.631], [-0.242, 2.155, -17.611], [2.003, 4.469, -17.54], [-4.688, 4.444, -17.53], [-7.291, 4.697, -16.709], [-0.602, 4.694, -16.685], [-4.991, 7.029, -16.562], [-2.768, 2.576, -16.539], [-5.436, 2.826, -15.536], [1.308, 2.834, -15.542], [-0.92, 0.676, -15.411], [-3.178, 5.22, -15.379], [-5.691, 5.382, -14.768], [0.856, 5.411, -14.746], [-1.078, 3.159, -14.66], [-3.53, 7.762, -14.643], [2.407, 4.481, -12.853], [-2.41, 4.459, -12.833], [-6.772, 4.415, -12.591], [-2.291, 2.213, -11.091], [2.151, 2.309, -11.028], [-2.07, 6.565, -10.998], [-4.452, 6.703, -9.374], [-0.054, 2.249, -9.302], [-4.411, 2.223, -9.223], [-4.473, 4.519, -7.842], [0.005, -0.02, -7.866], [0.002, 4.444, -7.809], [-6.702, 4.468, -6.376], [2.234, 4.468, -6.376], [-2.234, 4.468, -6.376], [-2.234, 6.702, -4.653], [-6.702, 6.702, -4.653], [-2.234, 2.234, -4.653], [-4.468, 2.234, -2.929], [-4.468, 6.702, -2.929], [0.0, 2.234, -2.929], [-4.468, 4.468, -1.464], [0.0, 0.0, -1.464], [0.0, 4.468, -1.464], [-6.702, 4.468, 0.0], [2.234, 4.468, 0.0], [-2.234, 4.468, 0.0], [-2.234, 6.702, 1.724], [-6.702, 6.702, 1.724], [-2.234, 2.234, 1.724], [-4.468, 2.234, 3.447], [-4.468, 6.702, 3.447], [0.0, 2.234, 3.447], [-4.468, 4.468, 4.912], [0.0, 0.0, 4.912], [0.0, 4.468, 4.912], [-6.702, 4.468, 6.376], [2.234, 4.468, 6.376], [-2.234, 4.468, 6.376], [-2.308, 6.749, 8.066], [-6.656, 6.698, 8.145], [-2.213, 2.204, 8.117], [-0.078, 6.432, 9.744], [0.02, 2.399, 9.841], [-4.417, 6.473, 9.958], [-8.024, 4.716, 11.388], [-1.217, 4.98, 11.757], [-3.519, 2.913, 11.94], [-5.879, 7.445, 11.949], [0.569, 3.096, 12.554], [-3.761, 5.426, 12.546], [-1.626, 7.506, 12.614], [-1.648, 0.974, 12.731], [-6.499, 5.65, 13.644], [0.195, 5.704, 13.789], [-1.945, 3.599, 13.78], [-4.201, 8.034, 13.835], [-4.558, 3.841, 14.656], [2.137, 3.794, 14.686], [-0.052, 1.643, 14.756], [-2.347, 6.122, 14.779], [-4.91, 6.291, 15.87], [-2.576, 1.858, 15.896], [-0.362, 4.162, 16.015], [-7.013, 4.217, 15.98], [3.684, 4.483, 16.851], [-3.074, 4.499, 16.865], [1.469, 2.376, 16.996], [-0.734, 6.85, 16.93], [-1.075, 2.564, 18.035], [-3.309, 7.046, 17.995], [1.181, 4.865, 18.09], [-5.533, 4.863, 18.117], [-1.399, 5.099, 19.093], [-8.125, 5.089, 19.126], [-3.59, 2.987, 19.207], [-5.797, 7.462, 19.201], [0.427, 3.283, 20.176], [-6.298, 3.263, 20.178], [-1.778, 1.164, 20.295], [-3.988, 5.638, 20.282], [0.105, 5.864, 21.269], [-6.586, 5.863, 21.264], [-2.102, 3.681, 21.369], [-4.335, 8.147, 21.386], [-4.641, 3.868, 22.417], [2.058, 3.869, 22.427], [-2.368, 6.254, 22.542], [-0.126, 1.782, 22.531], [-2.842, 2.046, 23.4], [-5.089, 6.506, 23.394]]}, "structure_relaxed_in_r2scan": {"lattice_angstrom": [[4.468, 4.468, 0.0], [-8.936, 4.468, 0.0], [-0.565, -2.073, 42.223]], "species": ["Pt", "Pt", "Ta", "Ta", "Ta", "Ta", "Pt", "Pt", "Pt", "Pt", "Pt", "Pt", "Pt", "Pt", "Zn", "Zn", "Zn", "Zn", "Te", "Te", "Te", "Cd", "Cd", "Cd", "Te", "Te", "Te", "Zn", "Zn", "Zn", "Te", "Te", "Te", "Cd", "Cd", "Cd", "Te", "Te", "Te", "Zn", "Zn", "Zn", "Te", "Te", "Te", "Cd", "Cd", "Cd", "Te", "Te", "Te", "Zn", "Zn", "Zn", "Te", "Te", "Te", "Cd", "Cd", "Cd", "Te", "Te", "Te", "Cd", "Zn", "Zn", "Zn", "Pt", "Pt", "Pt", "Pt", "Pt", "Pt", "Pt", "Pt", "Ta", "Ta", "Ta", "Ta", "Pt", "Pt", "Pt", "Pt", "Pt", "Pt", "Pt", "Pt", "Ta", "Ta", "Ta", "Ta", "Pt", "Pt", "Pt", "Pt", "Pt", "Pt", "Pt", "Pt", "Ta", "Ta", "Ta", "Ta", "Pt", "Pt", "Pt", "Pt", "Pt", "Pt"], "cartesian_positions_angstrom": [[0.04, 6.434, -18.818], [-6.657, 6.434, -18.799], [-2.48, 6.657, -17.598], [-0.238, 2.181, -17.556], [2.012, 4.446, -17.566], [-4.705, 4.443, -17.55], [-7.274, 4.728, -16.689], [-0.561, 4.73, -16.693], [-5.017, 7.006, -16.624], [-2.792, 2.53, -16.607], [-5.435, 2.848, -15.534], [1.324, 2.888, -15.52], [-0.976, 0.646, -15.455], [-3.163, 5.176, -15.457], [-5.674, 5.395, -14.758], [0.843, 5.445, -14.721], [-1.129, 3.166, -14.727], [-3.542, 7.748, -14.688], [2.422, 4.496, -12.838], [-2.435, 4.449, -12.843], [-6.812, 4.427, -12.599], [-2.287, 2.22, -11.085], [2.153, 2.316, -11.012], [-2.066, 6.578, -11.018], [-4.442, 6.7, -9.381], [-0.056, 2.256, -9.3], [-4.414, 2.222, -9.234], [-4.474, 4.522, -7.849], [0.005, -0.023, -7.871], [0.0, 4.448, -7.809], [-6.702, 4.468, -6.376], [2.234, 4.468, -6.376], [-2.234, 4.468, -6.376], [-2.234, 6.702, -4.653], [-6.702, 6.702, -4.653], [-2.234, 2.234, -4.653], [-4.468, 2.234, -2.929], [-4.468, 6.702, -2.929], [0.0, 2.234, -2.929], [-4.468, 4.468, -1.464], [0.0, 0.0, -1.464], [0.0, 4.468, -1.464], [-6.702, 4.468, 0.0], [2.234, 4.468, 0.0], [-2.234, 4.468, 0.0], [-2.234, 6.702, 1.724], [-6.702, 6.702, 1.724], [-2.234, 2.234, 1.724], [-4.468, 2.234, 3.447], [-4.468, 6.702, 3.447], [0.0, 2.234, 3.447], [-4.468, 4.468, 4.912], [0.0, 0.0, 4.912], [0.0, 4.468, 4.912], [-6.702, 4.468, 6.376], [2.234, 4.468, 6.376], [-2.234, 4.468, 6.376], [-2.313, 6.751, 8.075], [-6.667, 6.7, 8.135], [-2.2, 2.208, 8.113], [-0.074, 6.412, 9.734], [0.037, 2.415, 9.862], [-4.448, 6.437, 9.942], [-8.008, 4.726, 11.411], [-1.235, 5.035, 11.808], [-3.561, 2.943, 11.925], [-5.892, 7.436, 11.95], [0.546, 3.124, 12.582], [-3.824, 5.466, 12.588], [-1.63, 7.559, 12.643], [-1.654, 0.996, 12.687], [-6.531, 5.712, 13.708], [0.198, 5.765, 13.824], [-1.99, 3.601, 13.784], [-4.232, 8.066, 13.822], [-4.568, 3.875, 14.677], [2.12, 3.847, 14.678], [-0.094, 1.667, 14.716], [-2.346, 6.118, 14.742], [-4.881, 6.353, 15.897], [-2.569, 1.927, 15.941], [-0.399, 4.132, 15.992], [-7.039, 4.164, 15.978], [3.691, 4.542, 16.888], [-3.052, 4.555, 16.899], [1.456, 2.33, 16.921], [-0.744, 6.8, 16.905], [-1.053, 2.581, 18.061], [-3.301, 7.059, 18.025], [1.18, 4.843, 18.045], [-5.528, 4.845, 18.065], [-1.374, 5.135, 19.136], [-8.091, 5.137, 19.145], [-3.592, 2.924, 19.153], [-5.82, 7.398, 19.152], [0.466, 3.322, 20.2], [-6.257, 3.307, 20.183], [-1.781, 1.089, 20.231], [-4.0, 5.567, 20.223], [0.138, 5.866, 21.284], [-6.564, 5.862, 21.286], [-2.089, 3.639, 21.326], [-4.319, 8.108, 21.331], [-4.61, 3.886, 22.441], [2.103, 3.892, 22.456], [-2.36, 6.178, 22.457], [-0.125, 1.698, 22.464], [-2.801, 2.062, 23.406], [-5.027, 6.511, 23.383]]}}, {"contact_face": "(100)", "contact_strains_percent": [4.8, 3.9], "area_angstrom2": 99.8, "formula": "Cd21Pt51Ta24Te44Zn20", "electron_barrier_eV": 0.72, "hole_barrier_eV": 0.76, "interface_energy_J_per_m2": 1.24, "k_mesh": [4, 4, 1], "largest_force_eV_per_angstrom": 0.107, "relaxation_settled": true, "thickest_mixed_layer_angstrom": 0.0, "contact_atoms": 75, "contact_atoms_over_3.6_angstrom_from_the_semiconductors": 44, "structure_from_the_learned_potential": {"lattice_angstrom": [[4.468, 8.936, 0.0], [-8.936, 4.468, 0.0], [-0.586, 4.366, 39.149]], "species": ["Ta", "Ta", "Ta", "Ta", "Ta", "Ta", "Ta", "Ta", "Pt", "Pt", "Pt", "Pt", "Pt", "Pt", "Pt", "Pt", "Pt", "Pt", "Te", "Pt", "Te", "Te", "Te", "Te", "Cd", "Cd", "Cd", "Cd", "Cd", "Te", "Te", "Te", "Te", "Te", "Zn", "Zn", "Zn", "Zn", "Zn", "Te", "Te", "Te", "Te", "Te", "Cd", "Cd", "Cd", "Cd", "Cd", "Te", "Te", "Te", "Te", "Te", "Zn", "Zn", "Zn", "Zn", "Zn", "Te", "Te", "Te", "Te", "Te", "Cd", "Cd", "Cd", "Cd", "Cd", "Te", "Te", "Te", "Te", "Te", "Zn", "Zn", "Zn", "Zn", "Zn", "Te", "Te", "Te", "Te", "Te", "Cd", "Cd", "Cd", "Cd", "Cd", "Te", "Te", "Te", "Te", "Te", "Zn", "Zn", "Cd", "Zn", "Zn", "Zn", "Te", "Te", "Te", "Te", "Pt", "Pt", "Pt", "Pt", "Pt", "Pt", "Pt", "Pt", "Ta", "Ta", "Ta", "Ta", "Ta", "Ta", "Ta", "Ta", "Pt", "Pt", "Pt", "Pt", "Pt", "Pt", "Pt", "Pt", "Pt", "Pt", "Pt", "Pt", "Pt", "Pt", "Pt", "Pt", "Ta", "Ta", "Ta", "Ta", "Ta", "Ta", "Ta", "Ta", "Pt", "Pt", "Pt", "Pt", "Pt", "Pt", "Pt", "Pt", "Pt", "Pt", "Pt", "Pt", "Pt", "Pt", "Pt", "Pt"], "cartesian_positions_angstrom": [[0.504, 8.071, -15.854], [-2.776, 6.933, -15.713], [4.163, 9.027, -15.719], [-1.338, 3.429, -15.789], [-6.028, 5.591, -15.672], [-3.949, 10.11, -15.666], [-4.698, 2.409, -15.64], [1.692, 4.742, -15.705], [-0.574, 5.807, -14.491], [-1.517, 9.126, -14.393], [-5.381, 7.892, -14.331], [0.781, 2.401, -14.324], [-2.577, 11.994, -14.254], [-2.254, 1.354, -14.267], [-3.085, 4.557, -14.251], [2.291, 7.154, -14.247], [-4.565, 2.33, -12.922], [-4.576, 10.366, -12.961], [-5.415, 4.908, -12.921], [1.517, 4.695, -12.942], [4.25, 8.775, -12.894], [0.487, 8.6, -12.718], [-3.272, 8.111, -12.718], [-1.12, 4.7, -12.212], [-2.353, 11.028, -11.382], [-6.821, 7.122, -11.345], [-2.229, 2.126, -11.377], [2.349, 6.23, -10.957], [-2.194, 6.661, -10.4], [-0.031, 11.186, -9.48], [-0.042, 2.178, -9.427], [-4.352, 11.157, -9.295], [-4.696, 6.712, -9.255], [0.21, 6.74, -9.078], [-4.49, 4.422, -7.865], [-4.464, 8.934, -7.812], [0.007, 0.031, -7.851], [-0.006, 4.364, -7.837], [0.013, 9.076, -7.817], [-6.702, 4.468, -6.376], [2.234, 4.468, -6.376], [2.234, 8.936, -6.376], [-2.234, 4.468, -6.376], [-2.234, 8.936, -6.376], [-2.234, 11.169, -4.653], [-6.702, 6.702, -4.653], [2.234, 6.702, -4.653], [-2.234, 2.234, -4.653], [-2.234, 6.702, -4.653], [0.0, 11.169, -2.929], [-4.468, 6.702, -2.929], [-4.468, 11.169, -2.929], [0.0, 2.234, -2.929], [0.0, 6.702, -2.929], [-4.468, 4.468, -1.464], [-4.468, 8.936, -1.464], [0.0, 0.0, -1.464], [0.0, 4.468, -1.464], [0.0, 8.936, -1.464], [-6.702, 4.468, 0.0], [2.234, 4.468, 0.0], [2.234, 8.936, 0.0], [-2.234, 4.468, 0.0], [-2.234, 8.936, 0.0], [-2.234, 11.169, 1.724], [-6.702, 6.702, 1.724], [2.234, 6.702, 1.724], [-2.234, 2.234, 1.724], [-2.234, 6.702, 1.724], [0.0, 11.169, 3.447], [-4.468, 6.702, 3.447], [-4.468, 11.169, 3.447], [0.0, 2.234, 3.447], [0.0, 6.702, 3.447], [-4.468, 4.468, 4.912], [-4.468, 8.936, 4.912], [0.0, 0.0, 4.912], [0.0, 4.468, 4.912], [0.0, 8.936, 4.912], [-6.702, 4.468, 6.376], [2.234, 4.468, 6.376], [2.234, 8.936, 6.376], [-2.234, 4.468, 6.376], [-2.234, 8.936, 6.376], [-2.009, 11.186, 8.104], [-6.688, 6.695, 8.074], [2.178, 6.709, 8.071], [-2.359, 2.249, 8.181], [-2.251, 6.695, 8.092], [-0.02, 6.859, 9.746], [-4.353, 11.067, 9.682], [0.02, 1.996, 9.851], [-4.464, 2.211, 10.026], [-4.579, 6.484, 9.898], [0.02, 4.459, 10.514], [-4.404, 8.824, 11.012], [-3.284, 11.617, 12.213], [-4.722, 3.628, 12.3], [-5.599, 6.502, 12.45], [0.259, 1.16, 12.453], [2.18, 5.126, 12.514], [1.575, 8.881, 12.505], [-2.053, 8.4, 12.521], [-1.703, 4.36, 12.605], [-4.422, 8.653, 13.848], [-6.615, 4.585, 13.88], [-1.218, 10.621, 13.879], [1.376, 2.961, 13.959], [-3.728, 5.532, 13.939], [-1.959, 2.054, 13.948], [3.758, 8.165, 13.956], [0.14, 6.849, 13.995], [-1.017, 4.512, 15.329], [-2.133, 7.835, 15.314], [2.34, 5.59, 15.322], [1.172, 8.986, 15.335], [-3.298, 11.275, 15.38], [-4.376, 3.427, 15.388], [0.105, 1.177, 15.472], [-5.522, 6.728, 15.471], [-4.308, 9.024, 16.557], [1.155, 3.504, 16.622], [-1.053, 9.999, 16.54], [-3.125, 5.679, 16.598], [3.255, 7.797, 16.599], [-2.17, 2.332, 16.618], [0.171, 6.656, 16.65], [-6.61, 4.476, 16.639], [2.407, 5.564, 18.072], [-2.082, 7.864, 18.051], [0.066, 1.13, 18.077], [-4.415, 3.385, 18.017], [1.157, 9.043, 18.055], [-3.316, 11.251, 18.047], [-1.047, 4.491, 18.08], [-5.444, 6.76, 18.074], [0.14, 6.725, 19.392], [-4.314, 8.986, 19.397], [-2.18, 2.306, 19.4], [-6.638, 4.534, 19.386], [3.358, 7.848, 19.394], [-1.068, 10.123, 19.343], [1.228, 3.329, 19.412], [-3.213, 5.629, 19.395], [2.384, 5.421, 20.745], [-2.087, 7.817, 20.733], [-0.09, 1.114, 20.751], [-4.398, 3.471, 20.687], [1.146, 9.048, 20.731], [-3.356, 11.337, 20.746], [-0.884, 4.496, 20.748], [-5.361, 6.783, 20.756], [-4.313, 9.029, 22.243], [0.288, 6.707, 22.13], [-6.749, 4.72, 22.123], [-2.136, 2.342, 22.228], [3.272, 7.747, 22.16], [-1.136, 10.214, 22.031], [1.277, 3.189, 22.211], [-3.156, 5.559, 22.172]]}, "structure_relaxed_in_r2scan": {"lattice_angstrom": [[4.468, 8.936, 0.0], [-8.936, 4.468, 0.0], [-0.557, 4.414, 39.258]], "species": ["Ta", "Ta", "Ta", "Ta", "Ta", "Ta", "Ta", "Ta", "Pt", "Pt", "Pt", "Pt", "Pt", "Pt", "Pt", "Pt", "Pt", "Pt", "Te", "Pt", "Te", "Te", "Te", "Te", "Cd", "Cd", "Cd", "Cd", "Cd", "Te", "Te", "Te", "Te", "Te", "Zn", "Zn", "Zn", "Zn", "Zn", "Te", "Te", "Te", "Te", "Te", "Cd", "Cd", "Cd", "Cd", "Cd", "Te", "Te", "Te", "Te", "Te", "Zn", "Zn", "Zn", "Zn", "Zn", "Te", "Te", "Te", "Te", "Te", "Cd", "Cd", "Cd", "Cd", "Cd", "Te", "Te", "Te", "Te", "Te", "Zn", "Zn", "Zn", "Zn", "Zn", "Te", "Te", "Te", "Te", "Te", "Cd", "Cd", "Cd", "Cd", "Cd", "Te", "Te", "Te", "Te", "Te", "Zn", "Zn", "Cd", "Zn", "Zn", "Zn", "Te", "Te", "Te", "Te", "Pt", "Pt", "Pt", "Pt", "Pt", "Pt", "Pt", "Pt", "Ta", "Ta", "Ta", "Ta", "Ta", "Ta", "Ta", "Ta", "Pt", "Pt", "Pt", "Pt", "Pt", "Pt", "Pt", "Pt", "Pt", "Pt", "Pt", "Pt", "Pt", "Pt", "Pt", "Pt", "Ta", "Ta", "Ta", "Ta", "Ta", "Ta", "Ta", "Ta", "Pt", "Pt", "Pt", "Pt", "Pt", "Pt", "Pt", "Pt", "Pt", "Pt", "Pt", "Pt", "Pt", "Pt", "Pt", "Pt"], "cartesian_positions_angstrom": [[0.483, 7.906, -15.913], [-2.742, 6.818, -15.814], [4.105, 8.99, -15.769], [-1.465, 3.354, -15.805], [-6.043, 5.663, -15.707], [-3.85, 10.074, -15.708], [-4.828, 2.295, -15.743], [1.682, 4.668, -15.721], [-0.605, 5.557, -14.552], [-1.546, 8.913, -14.514], [-5.376, 7.93, -14.393], [0.779, 2.373, -14.342], [-2.719, 12.166, -14.366], [-2.265, 1.368, -14.344], [-3.263, 4.682, -14.37], [2.321, 7.208, -14.307], [-4.662, 2.262, -13.098], [-4.556, 10.416, -13.052], [-5.447, 4.796, -12.868], [1.548, 4.7, -12.981], [4.221, 8.849, -12.851], [0.464, 8.557, -12.786], [-3.288, 8.17, -12.678], [-1.105, 4.748, -12.173], [-2.368, 10.971, -11.373], [-6.927, 7.084, -11.39], [-2.306, 2.212, -11.492], [2.378, 6.247, -10.979], [-2.17, 6.717, -10.389], [-0.037, 11.184, -9.509], [-0.098, 2.187, -9.425], [-4.348, 11.166, -9.274], [-4.703, 6.712, -9.292], [0.235, 6.751, -9.061], [-4.495, 4.435, -7.888], [-4.466, 8.916, -7.825], [0.005, 0.05, -7.855], [-0.006, 4.368, -7.843], [0.012, 9.084, -7.826], [-6.702, 4.468, -6.376], [2.234, 4.468, -6.376], [2.234, 8.936, -6.376], [-2.234, 4.468, -6.376], [-2.234, 8.936, -6.376], [-2.234, 11.169, -4.653], [-6.702, 6.702, -4.653], [2.234, 6.702, -4.653], [-2.234, 2.234, -4.653], [-2.234, 6.702, -4.653], [0.0, 11.169, -2.929], [-4.468, 6.702, -2.929], [-4.468, 11.169, -2.929], [0.0, 2.234, -2.929], [0.0, 6.702, -2.929], [-4.468, 4.468, -1.464], [-4.468, 8.936, -1.464], [0.0, 0.0, -1.464], [0.0, 4.468, -1.464], [0.0, 8.936, -1.464], [-6.702, 4.468, 0.0], [2.234, 4.468, 0.0], [2.234, 8.936, 0.0], [-2.234, 4.468, 0.0], [-2.234, 8.936, 0.0], [-2.234, 11.169, 1.724], [-6.702, 6.702, 1.724], [2.234, 6.702, 1.724], [-2.234, 2.234, 1.724], [-2.234, 6.702, 1.724], [0.0, 11.169, 3.447], [-4.468, 6.702, 3.447], [-4.468, 11.169, 3.447], [0.0, 2.234, 3.447], [0.0, 6.702, 3.447], [-4.468, 4.468, 4.912], [-4.468, 8.936, 4.912], [0.0, 0.0, 4.912], [0.0, 4.468, 4.912], [0.0, 8.936, 4.912], [-6.702, 4.468, 6.376], [2.234, 4.468, 6.376], [2.234, 8.936, 6.376], [-2.234, 4.468, 6.376], [-2.234, 8.936, 6.376], [-2.038, 11.185, 8.108], [-6.717, 6.696, 8.08], [2.15, 6.707, 8.06], [-2.368, 2.252, 8.172], [-2.245, 6.699, 8.087], [-0.028, 6.83, 9.753], [-4.374, 11.062, 9.68], [-0.002, 1.928, 9.85], [-4.471, 2.246, 10.005], [-4.597, 6.528, 9.889], [0.026, 4.404, 10.462], [-4.462, 8.849, 11.058], [-3.267, 11.688, 12.171], [-4.739, 3.586, 12.292], [-5.55, 6.475, 12.439], [0.258, 1.229, 12.484], [2.142, 5.177, 12.52], [1.566, 8.931, 12.554], [-2.145, 8.346, 12.574], [-1.644, 4.35, 12.629], [-4.533, 8.745, 13.871], [-6.603, 4.596, 13.91], [-1.279, 10.573, 13.903], [1.466, 2.994, 13.975], [-3.712, 5.424, 13.967], [-2.009, 2.069, 14.022], [3.796, 8.175, 13.977], [0.166, 6.812, 14.083], [-1.061, 4.525, 15.379], [-2.125, 7.896, 15.373], [2.289, 5.563, 15.394], [1.282, 8.926, 15.408], [-3.287, 11.288, 15.366], [-4.402, 3.374, 15.405], [0.138, 1.211, 15.449], [-5.482, 6.702, 15.46], [-4.342, 9.048, 16.591], [1.115, 3.5, 16.66], [-0.913, 9.943, 16.56], [-3.11, 5.722, 16.634], [3.327, 7.751, 16.641], [-2.17, 2.349, 16.7], [0.059, 6.679, 16.754], [-6.608, 4.487, 16.642], [2.339, 5.587, 18.11], [-2.138, 7.952, 18.095], [0.109, 1.117, 18.069], [-4.472, 3.346, 18.027], [1.245, 8.989, 18.103], [-3.202, 11.198, 18.027], [-1.09, 4.503, 18.147], [-5.446, 6.752, 18.052], [0.122, 6.75, 19.468], [-4.35, 9.002, 19.432], [-2.146, 2.288, 19.456], [-6.626, 4.523, 19.408], [3.412, 7.849, 19.447], [-1.014, 10.09, 19.379], [1.215, 3.363, 19.452], [-3.242, 5.63, 19.436], [2.315, 5.498, 20.825], [-2.132, 7.741, 20.812], [-0.052, 1.121, 20.783], [-4.302, 3.433, 20.728], [1.198, 9.019, 20.816], [-3.301, 11.284, 20.76], [-0.888, 4.517, 20.843], [-5.424, 6.808, 20.755], [-4.406, 8.962, 22.232], [0.197, 6.751, 22.219], [-6.687, 4.729, 22.098], [-2.039, 2.273, 22.304], [3.457, 7.744, 22.197], [-1.088, 10.214, 22.062], [1.266, 3.252, 22.212], [-3.281, 5.518, 22.222]]}}, {"contact_face": "(101)", "contact_strains_percent": [3.9, 3.1], "area_angstrom2": 99.8, "formula": "Cd25Pt52Ta23Te46Zn20", "electron_barrier_eV": 0.84, "hole_barrier_eV": 0.64, "interface_energy_J_per_m2": 1.39, "rough_electron_barriers_at_the_semiconductors_upper_and_lower_faces_from_the_field_in_its_middle_eV": [0.67, 1.01], "depth_of_the_deepest_atom_whose_bonding_differs_from_the_bulks_angstrom": 3.4, "k_mesh": [4, 4, 1], "largest_force_eV_per_angstrom": 0.099, "relaxation_settled": true, "thickest_mixed_layer_angstrom": 1.2, "contact_atoms": 75, "contact_atoms_over_3.6_angstrom_from_the_semiconductors": 43, "structure_from_the_learned_potential": {"lattice_angstrom": [[4.468, 8.936, 0.0], [-8.936, 4.468, 0.0], [-1.259, -1.896, 41.151]], "species": ["Ta", "Ta", "Ta", "Ta", "Pt", "Pt", "Pt", "Pt", "Pt", "Pt", "Pt", "Pt", "Ta", "Ta", "Ta", "Cd", "Pt", "Pt", "Pt", "Pt", "Te", "Te", "Te", "Te", "Te", "Cd", "Cd", "Cd", "Cd", "Te", "Te", "Te", "Te", "Te", "Zn", "Zn", "Zn", "Zn", "Zn", "Te", "Te", "Te", "Te", "Te", "Cd", "Cd", "Cd", "Cd", "Cd", "Te", "Te", "Te", "Te", "Te", "Zn", "Zn", "Zn", "Zn", "Zn", "Te", "Te", "Te", "Te", "Te", "Cd", "Cd", "Cd", "Cd", "Cd", "Te", "Te", "Te", "Te", "Te", "Zn", "Zn", "Zn", "Zn", "Zn", "Te", "Te", "Te", "Te", "Te", "Cd", "Cd", "Cd", "Cd", "Cd", "Te", "Te", "Te", "Te", "Te", "Zn", "Zn", "Zn", "Zn", "Zn", "Te", "Te", "Te", "Te", "Te", "Cd", "Te", "Cd", "Cd", "Cd", "Cd", "Pt", "Pt", "Pt", "Pt", "Pt", "Pt", "Pt", "Pt", "Ta", "Ta", "Ta", "Ta", "Pt", "Pt", "Pt", "Pt", "Pt", "Pt", "Pt", "Pt", "Ta", "Ta", "Ta", "Ta", "Pt", "Pt", "Pt", "Pt", "Pt", "Pt", "Pt", "Pt", "Ta", "Ta", "Ta", "Ta", "Pt", "Pt", "Pt", "Pt", "Pt", "Pt", "Pt", "Pt", "Ta", "Ta", "Ta", "Ta", "Pt", "Pt", "Pt", "Pt", "Pt", "Pt", "Pt", "Pt"], "cartesian_positions_angstrom": [[-4.298, 10.793, -16.323], [-6.569, 6.251, -16.331], [0.228, 8.711, -16.241], [-1.904, 4.332, -16.289], [-6.531, 8.981, -15.689], [-1.948, 7.1, -15.611], [-8.806, 4.502, -15.644], [-4.124, 2.603, -15.632], [-4.244, 5.538, -15.012], [0.056, 2.846, -14.996], [2.169, 7.539, -14.898], [-1.798, 9.806, -14.714], [-4.206, 8.266, -14.375], [-1.992, 1.342, -14.341], [-6.401, 3.58, -14.269], [0.081, 5.555, -14.141], [-4.157, 10.986, -13.722], [-2.202, 3.853, -13.642], [-6.382, 6.687, -13.651], [0.122, 10.952, -12.924], [-8.422, 5.001, -12.845], [-2.061, 7.792, -12.799], [-6.25, 9.221, -12.566], [1.34, 8.503, -12.535], [-4.483, 4.714, -12.506], [-2.236, 10.752, -11.503], [-2.225, 2.474, -11.128], [-6.611, 6.844, -10.733], [2.231, 6.777, -10.251], [-0.074, 11.135, -9.358], [-4.174, 11.154, -9.303], [-0.078, 2.3, -9.302], [-0.304, 6.67, -9.33], [-4.24, 6.71, -9.334], [-4.48, 4.496, -7.889], [-4.455, 8.856, -7.832], [0.02, 0.023, -7.826], [-0.01, 4.558, -7.802], [-0.014, 8.876, -7.87], [-6.702, 4.468, -6.376], [2.234, 4.468, -6.376], [2.234, 8.936, -6.376], [-2.234, 4.468, -6.376], [-2.234, 8.936, -6.376], [-2.234, 11.169, -4.653], [-6.702, 6.702, -4.653], [2.234, 6.702, -4.653], [-2.234, 2.234, -4.653], [-2.234, 6.702, -4.653], [0.0, 11.169, -2.929], [-4.468, 6.702, -2.929], [-4.468, 11.169, -2.929], [0.0, 2.234, -2.929], [0.0, 6.702, -2.929], [-4.468, 4.468, -1.464], [-4.468, 8.936, -1.464], [0.0, 0.0, -1.464], [0.0, 4.468, -1.464], [0.0, 8.936, -1.464], [-6.702, 4.468, 0.0], [2.234, 4.468, 0.0], [2.234, 8.936, 0.0], [-2.234, 4.468, 0.0], [-2.234, 8.936, 0.0], [-2.234, 11.169, 1.724], [-6.702, 6.702, 1.724], [2.234, 6.702, 1.724], [-2.234, 2.234, 1.724], [-2.234, 6.702, 1.724], [0.0, 11.169, 3.447], [-4.468, 6.702, 3.447], [-4.468, 11.169, 3.447], [0.0, 2.234, 3.447], [0.0, 6.702, 3.447], [-4.468, 4.468, 4.912], [-4.468, 8.936, 4.912], [0.0, 0.0, 4.912], [0.0, 4.468, 4.912], [0.0, 8.936, 4.912], [-6.702, 4.468, 6.376], [2.234, 4.468, 6.376], [2.234, 8.936, 6.376], [-2.234, 4.468, 6.376], [-2.234, 8.936, 6.376], [-2.222, 11.148, 8.089], [-6.727, 6.706, 8.04], [2.284, 6.721, 8.086], [-2.241, 2.219, 8.144], [-2.226, 6.71, 8.114], [-4.533, 6.756, 9.769], [0.051, 6.755, 9.818], [0.063, 2.178, 9.831], [-4.441, 11.184, 9.845], [-0.044, 11.087, 9.878], [0.164, 4.482, 11.172], [-4.648, 4.498, 11.171], [-4.595, 8.96, 11.275], [-8.674, 4.438, 11.382], [-0.082, 8.874, 11.444], [-2.261, 4.517, 12.266], [2.539, 8.876, 12.822], [-2.498, 8.844, 12.85], [2.176, 4.355, 12.867], [-6.517, 4.406, 13.034], [-2.801, 2.486, 14.029], [-0.184, 6.781, 14.335], [-7.775, 6.697, 14.6], [-3.159, 5.489, 14.735], [3.39, 6.869, 14.747], [-0.826, 9.988, 14.827], [-5.31, 3.677, 15.428], [1.378, 4.987, 15.445], [-3.082, 8.154, 15.49], [-1.045, 0.759, 15.459], [1.119, 8.313, 16.193], [-1.12, 3.616, 16.199], [-3.145, 10.887, 16.233], [-5.368, 6.381, 16.228], [-5.294, 9.058, 16.802], [-7.643, 4.618, 16.783], [-1.154, 6.52, 16.87], [-3.323, 2.092, 16.862], [-3.288, 4.767, 17.456], [1.407, 3.037, 17.456], [3.593, 7.51, 17.481], [-1.127, 9.206, 17.53], [1.239, 5.851, 18.095], [-5.596, 3.128, 18.116], [-3.366, 7.564, 18.16], [-0.913, 1.392, 18.13], [-3.292, 10.525, 18.826], [-5.545, 6.042, 18.805], [1.284, 8.493, 18.821], [-0.935, 4.025, 18.81], [-7.784, 4.264, 19.391], [-5.555, 8.736, 19.401], [-0.852, 6.954, 19.516], [-3.097, 2.468, 19.46], [-3.16, 5.3, 20.169], [-0.919, 9.776, 20.196], [3.324, 7.062, 20.17], [1.088, 2.603, 20.165], [1.164, 5.517, 20.815], [-1.062, 1.055, 20.813], [-3.207, 7.953, 20.855], [-5.425, 3.489, 20.814], [1.137, 8.159, 21.472], [-1.094, 3.723, 21.475], [-5.35, 6.402, 21.467], [-3.109, 10.859, 21.487], [-7.635, 4.736, 22.172], [-5.399, 9.216, 22.164], [-1.156, 6.556, 22.29], [-3.386, 2.054, 22.21], [-3.313, 4.973, 22.846], [-1.066, 9.406, 22.855], [1.254, 2.947, 22.848], [3.491, 7.4, 22.822], [-3.389, 7.652, 23.557], [-5.594, 3.125, 23.461], [-0.871, 1.375, 23.471], [1.379, 5.782, 23.536], [1.309, 8.672, 24.182], [-0.978, 4.194, 24.201], [-5.634, 5.929, 24.207], [-3.394, 10.45, 24.258]]}, "structure_relaxed_in_r2scan": {"lattice_angstrom": [[4.468, 8.936, 0.0], [-8.936, 4.468, 0.0], [-1.319, -2.067, 41.28]], "species": ["Ta", "Ta", "Ta", "Ta", "Pt", "Pt", "Pt", "Pt", "Pt", "Pt", "Pt", "Pt", "Ta", "Ta", "Ta", "Cd", "Pt", "Pt", "Pt", "Pt", "Te", "Te", "Te", "Te", "Te", "Cd", "Cd", "Cd", "Cd", "Te", "Te", "Te", "Te", "Te", "Zn", "Zn", "Zn", "Zn", "Zn", "Te", "Te", "Te", "Te", "Te", "Cd", "Cd", "Cd", "Cd", "Cd", "Te", "Te", "Te", "Te", "Te", "Zn", "Zn", "Zn", "Zn", "Zn", "Te", "Te", "Te", "Te", "Te", "Cd", "Cd", "Cd", "Cd", "Cd", "Te", "Te", "Te", "Te", "Te", "Zn", "Zn", "Zn", "Zn", "Zn", "Te", "Te", "Te", "Te", "Te", "Cd", "Cd", "Cd", "Cd", "Cd", "Te", "Te", "Te", "Te", "Te", "Zn", "Zn", "Zn", "Zn", "Zn", "Te", "Te", "Te", "Te", "Te", "Cd", "Te", "Cd", "Cd", "Cd", "Cd", "Pt", "Pt", "Pt", "Pt", "Pt", "Pt", "Pt", "Pt", "Ta", "Ta", "Ta", "Ta", "Pt", "Pt", "Pt", "Pt", "Pt", "Pt", "Pt", "Pt", "Ta", "Ta", "Ta", "Ta", "Pt", "Pt", "Pt", "Pt", "Pt", "Pt", "Pt", "Pt", "Ta", "Ta", "Ta", "Ta", "Pt", "Pt", "Pt", "Pt", "Pt", "Pt", "Pt", "Pt", "Ta", "Ta", "Ta", "Ta", "Pt", "Pt", "Pt", "Pt", "Pt", "Pt", "Pt", "Pt"], "cartesian_positions_angstrom": [[-4.178, 11.028, -16.397], [-6.414, 6.519, -16.355], [0.322, 8.784, -16.292], [-1.838, 4.414, -16.332], [-6.42, 9.276, -15.695], [-1.955, 7.197, -15.698], [-8.631, 4.848, -15.717], [-4.092, 2.621, -15.746], [-4.155, 5.537, -15.046], [0.173, 3.102, -15.012], [2.368, 7.805, -14.987], [-1.606, 9.784, -14.695], [-4.147, 8.323, -14.399], [-1.854, 1.561, -14.374], [-6.292, 3.608, -14.371], [0.154, 5.812, -14.252], [-3.984, 11.043, -13.82], [-2.041, 4.002, -13.646], [-6.299, 6.569, -13.642], [0.237, 11.062, -13.055], [-8.363, 4.945, -12.856], [-2.019, 7.779, -12.799], [-6.22, 9.175, -12.698], [1.416, 8.596, -12.606], [-4.337, 4.749, -12.502], [-2.045, 10.733, -11.457], [-2.278, 2.54, -11.085], [-6.643, 6.89, -10.75], [2.245, 6.84, -10.374], [-0.047, 11.132, -9.27], [-4.172, 11.135, -9.367], [-0.088, 2.298, -9.307], [-0.268, 6.671, -9.359], [-4.269, 6.725, -9.339], [-4.489, 4.527, -7.876], [-4.462, 8.867, -7.84], [0.021, -0.009, -7.847], [-0.002, 4.578, -7.81], [-0.005, 8.847, -7.86], [-6.702, 4.468, -6.376], [2.234, 4.468, -6.376], [2.234, 8.936, -6.376], [-2.234, 4.468, -6.376], [-2.234, 8.936, -6.376], [-2.234, 11.169, -4.653], [-6.702, 6.702, -4.653], [2.234, 6.702, -4.653], [-2.234, 2.234, -4.653], [-2.234, 6.702, -4.653], [0.0, 11.169, -2.929], [-4.468, 6.702, -2.929], [-4.468, 11.169, -2.929], [0.0, 2.234, -2.929], [0.0, 6.702, -2.929], [-4.468, 4.468, -1.464], [-4.468, 8.936, -1.464], [0.0, 0.0, -1.464], [0.0, 4.468, -1.464], [0.0, 8.936, -1.464], [-6.702, 4.468, 0.0], [2.234, 4.468, 0.0], [2.234, 8.936, 0.0], [-2.234, 4.468, 0.0], [-2.234, 8.936, 0.0], [-2.234, 11.169, 1.724], [-6.702, 6.702, 1.724], [2.234, 6.702, 1.724], [-2.234, 2.234, 1.724], [-2.234, 6.702, 1.724], [0.0, 11.169, 3.447], [-4.468, 6.702, 3.447], [-4.468, 11.169, 3.447], [0.0, 2.234, 3.447], [0.0, 6.702, 3.447], [-4.468, 4.468, 4.912], [-4.468, 8.936, 4.912], [0.0, 0.0, 4.912], [0.0, 4.468, 4.912], [0.0, 8.936, 4.912], [-6.702, 4.468, 6.376], [2.234, 4.468, 6.376], [2.234, 8.936, 6.376], [-2.234, 4.468, 6.376], [-2.234, 8.936, 6.376], [-2.224, 11.149, 8.087], [-6.754, 6.706, 8.052], [2.271, 6.714, 8.083], [-2.253, 2.226, 8.151], [-2.252, 6.702, 8.115], [-4.548, 6.771, 9.777], [0.037, 6.743, 9.803], [0.044, 2.21, 9.854], [-4.446, 11.207, 9.833], [-0.059, 11.126, 9.885], [0.141, 4.51, 11.236], [-4.681, 4.54, 11.224], [-4.531, 8.994, 11.265], [-8.735, 4.458, 11.372], [-0.119, 8.882, 11.38], [-2.294, 4.512, 12.319], [2.488, 8.847, 12.817], [-2.432, 8.745, 12.814], [2.224, 4.377, 12.866], [-6.597, 4.433, 13.072], [-2.852, 2.414, 14.028], [-0.155, 6.665, 14.446], [-7.794, 6.686, 14.597], [-3.189, 5.403, 14.833], [3.299, 6.912, 14.848], [-0.859, 9.95, 14.837], [-5.384, 3.611, 15.452], [1.474, 4.842, 15.45], [-3.038, 8.092, 15.545], [-0.994, 0.748, 15.502], [1.12, 8.397, 16.247], [-1.107, 3.583, 16.23], [-3.181, 10.791, 16.262], [-5.387, 6.274, 16.302], [-5.256, 8.966, 16.857], [-7.627, 4.563, 16.823], [-1.116, 6.589, 16.994], [-3.313, 2.148, 16.903], [-3.131, 4.877, 17.567], [1.403, 2.952, 17.536], [3.591, 7.454, 17.557], [-1.094, 9.297, 17.587], [1.2, 5.729, 18.11], [-5.514, 3.259, 18.168], [-3.281, 7.66, 18.267], [-0.899, 1.328, 18.205], [-3.247, 10.59, 18.865], [-5.485, 6.107, 18.87], [1.288, 8.46, 18.842], [-0.944, 3.957, 18.857], [-7.718, 4.355, 19.437], [-5.493, 8.859, 19.436], [-0.806, 6.918, 19.614], [-3.133, 2.361, 19.493], [-3.171, 5.24, 20.278], [-0.923, 9.727, 20.281], [3.38, 7.167, 20.248], [1.169, 2.678, 20.277], [1.223, 5.546, 20.86], [-1.023, 1.09, 20.878], [-3.186, 7.929, 20.933], [-5.418, 3.467, 20.873], [1.214, 8.248, 21.542], [-1.03, 3.816, 21.503], [-5.351, 6.342, 21.541], [-3.125, 10.776, 21.537], [-7.626, 4.655, 22.254], [-5.382, 9.181, 22.223], [-1.097, 6.618, 22.388], [-3.326, 2.092, 22.286], [-3.28, 5.015, 22.942], [-1.009, 9.456, 22.916], [1.234, 2.9, 22.928], [3.496, 7.362, 22.901], [-3.313, 7.809, 23.608], [-5.514, 3.231, 23.53], [-0.876, 1.258, 23.548], [1.326, 5.589, 23.581], [1.323, 8.555, 24.294], [-1.065, 4.063, 24.247], [-5.578, 6.104, 24.31], [-3.312, 10.56, 24.34]]}}, {"contact_face": "(110)", "contact_strains_percent": [4.8, 2.9], "area_angstrom2": 99.8, "formula": "Cd20Pt49Ta24Te45Zn19", "electron_barrier_eV": 0.92, "hole_barrier_eV": 0.55, "interface_energy_J_per_m2": 1.28, "rough_electron_barriers_at_the_semiconductors_upper_and_lower_faces_from_the_field_in_its_middle_eV": [1.28, 0.57], "k_mesh": [4, 4, 1], "largest_force_eV_per_angstrom": 0.102, "relaxation_settled": true, "thickest_mixed_layer_angstrom": 0.0, "contact_atoms": 73, "contact_atoms_over_3.6_angstrom_from_the_semiconductors": 46, "structure_from_the_learned_potential": {"lattice_angstrom": [[4.468, 8.936, 0.0], [-8.936, 4.468, 0.0], [-3.894, 1.707, 39.094]], "species": ["Pt", "Pt", "Pt", "Pt", "Ta", "Ta", "Ta", "Ta", "Pt", "Pt", "Pt", "Pt", "Pt", "Pt", "Pt", "Pt", "Ta", "Ta", "Ta", "Ta", "Pt", "Pt", "Pt", "Pt", "Te", "Te", "Te", "Te", "Te", "Cd", "Cd", "Cd", "Cd", "Cd", "Te", "Te", "Te", "Te", "Te", "Zn", "Zn", "Zn", "Zn", "Zn", "Te", "Te", "Te", "Te", "Te", "Cd", "Cd", "Cd", "Cd", "Cd", "Te", "Te", "Te", "Te", "Te", "Zn", "Zn", "Zn", "Zn", "Zn", "Te", "Te", "Te", "Te", "Te", "Cd", "Cd", "Cd", "Cd", "Cd", "Te", "Te", "Te", "Te", "Te", "Zn", "Zn", "Zn", "Zn", "Zn", "Te", "Te", "Te", "Te", "Te", "Cd", "Cd", "Cd", "Cd", "Cd", "Te", "Te", "Te", "Te", "Te", "Zn", "Zn", "Te", "Zn", "Te", "Zn", "Te", "Te", "Te", "Pt", "Pt", "Pt", "Pt", "Pt", "Ta", "Ta", "Ta", "Ta", "Pt", "Pt", "Pt", "Pt", "Pt", "Pt", "Pt", "Pt", "Ta", "Ta", "Ta", "Ta", "Pt", "Pt", "Pt", "Pt", "Pt", "Pt", "Pt", "Pt", "Ta", "Ta", "Ta", "Ta", "Pt", "Pt", "Pt", "Pt", "Pt", "Pt", "Pt", "Pt", "Ta", "Ta", "Ta", "Ta", "Pt", "Pt", "Pt", "Pt"], "cartesian_positions_angstrom": [[-1.122, 3.666, -16.977], [-3.588, 9.976, -16.966], [-5.838, 5.537, -16.976], [1.092, 8.167, -16.973], [-1.249, 6.317, -16.391], [1.003, 10.767, -16.359], [-5.774, 8.488, -16.33], [-3.498, 12.91, -16.324], [-3.352, 4.703, -15.7], [-1.204, 9.008, -15.645], [3.282, 6.692, -15.587], [1.008, 2.208, -15.501], [0.927, 5.211, -15.029], [-1.24, 11.817, -15.002], [3.215, 9.55, -15.014], [-3.646, 7.565, -14.959], [-1.27, 3.341, -14.43], [1.025, 7.833, -14.411], [-5.622, 5.493, -14.386], [-3.315, 10.279, -14.356], [1.083, 10.71, -13.672], [-1.242, 6.326, -13.67], [-6.162, 7.899, -13.709], [-7.748, 4.085, -13.524], [-3.377, 4.462, -12.756], [-1.02, 9.018, -12.749], [0.502, 4.336, -12.517], [3.047, 8.596, -12.501], [-4.618, 9.234, -12.108], [-6.81, 5.998, -11.525], [-2.346, 11.824, -11.28], [-2.364, 6.809, -11.059], [-2.265, 1.968, -10.89], [2.356, 6.409, -10.644], [0.1, 2.217, -9.384], [-0.142, 11.191, -9.392], [-4.628, 6.631, -9.379], [-0.058, 6.704, -9.286], [-4.262, 11.224, -9.108], [-4.459, 4.466, -7.859], [-4.464, 8.848, -7.843], [0.001, 0.089, -7.782], [-0.001, 4.435, -7.839], [-0.016, 8.971, -7.841], [-6.702, 4.468, -6.376], [2.234, 4.468, -6.376], [2.234, 8.936, -6.376], [-2.234, 4.468, -6.376], [-2.234, 8.936, -6.376], [-2.234, 11.169, -4.653], [-6.702, 6.702, -4.653], [2.234, 6.702, -4.653], [-2.234, 2.234, -4.653], [-2.234, 6.702, -4.653], [0.0, 11.169, -2.929], [-4.468, 6.702, -2.929], [-4.468, 11.169, -2.929], [0.0, 2.234, -2.929], [0.0, 6.702, -2.929], [-4.468, 4.468, -1.464], [-4.468, 8.936, -1.464], [0.0, 0.0, -1.464], [0.0, 4.468, -1.464], [0.0, 8.936, -1.464], [-6.702, 4.468, 0.0], [2.234, 4.468, 0.0], [2.234, 8.936, 0.0], [-2.234, 4.468, 0.0], [-2.234, 8.936, 0.0], [-2.234, 11.169, 1.724], [-6.702, 6.702, 1.724], [2.234, 6.702, 1.724], [-2.234, 2.234, 1.724], [-2.234, 6.702, 1.724], [0.0, 11.169, 3.447], [-4.468, 6.702, 3.447], [-4.468, 11.169, 3.447], [0.0, 2.234, 3.447], [0.0, 6.702, 3.447], [-4.468, 4.468, 4.912], [-4.468, 8.936, 4.912], [0.0, 0.0, 4.912], [0.0, 4.468, 4.912], [0.0, 8.936, 4.912], [-6.702, 4.468, 6.376], [2.234, 4.468, 6.376], [2.234, 8.936, 6.376], [-2.234, 4.468, 6.376], [-2.234, 8.936, 6.376], [-2.264, 11.165, 8.119], [-6.657, 6.725, 8.164], [2.257, 6.696, 8.103], [-2.212, 2.237, 8.112], [-2.256, 6.709, 8.111], [0.014, 6.34, 9.738], [0.016, 2.516, 9.798], [-4.506, 2.303, 9.813], [-4.409, 6.466, 9.864], [-4.508, 11.067, 9.998], [-0.029, 8.777, 10.272], [-8.852, 4.627, 10.68], [2.075, 9.085, 12.21], [-4.139, 7.31, 12.286], [-6.552, 4.198, 12.393], [-4.795, 11.068, 12.825], [-1.328, 7.878, 12.858], [-2.861, 3.691, 12.907], [1.561, 4.636, 12.98], [-0.031, 0.475, 13.327], [-3.225, 9.304, 13.986], [-4.882, 5.417, 14.038], [1.588, 7.199, 14.034], [-0.473, 3.197, 14.129], [1.718, 10.344, 14.641], [-0.63, 5.841, 14.765], [-5.36, 7.911, 14.743], [-3.019, 12.22, 14.826], [-0.474, 8.717, 15.303], [-7.384, 6.036, 15.342], [-5.115, 10.611, 15.412], [-2.729, 4.196, 15.498], [-2.894, 7.017, 15.885], [-0.614, 11.493, 15.927], [1.43, 4.45, 16.052], [3.668, 8.923, 16.0], [-2.787, 9.684, 16.68], [-5.042, 5.243, 16.712], [1.538, 7.316, 16.708], [-0.697, 2.772, 16.744], [1.479, 9.96, 17.312], [-0.771, 5.54, 17.338], [-4.976, 8.188, 17.316], [-2.702, 12.674, 17.376], [-0.764, 8.328, 18.069], [-5.006, 11.004, 18.1], [-2.993, 3.808, 18.159], [-7.256, 6.533, 18.06], [-2.954, 6.758, 18.662], [1.616, 4.755, 18.718], [-0.706, 11.211, 18.682], [3.854, 9.176, 18.712], [-2.963, 9.394, 19.356], [1.722, 7.615, 19.376], [-5.201, 4.942, 19.369], [-0.483, 3.174, 19.378], [-0.592, 5.989, 20.099], [-5.286, 7.781, 20.06], [1.669, 10.444, 20.087], [-3.026, 12.22, 20.094], [-0.596, 8.643, 20.758], [-5.173, 10.676, 20.756], [-2.829, 4.178, 20.794], [-7.412, 6.187, 20.729], [-2.812, 7.074, 21.332], [1.487, 4.409, 21.381], [-0.523, 11.519, 21.36], [3.733, 8.903, 21.357]]}, "structure_relaxed_in_r2scan": {"lattice_angstrom": [[4.468, 8.936, 0.0], [-8.936, 4.468, 0.0], [-3.959, 1.659, 39.2]], "species": ["Pt", "Pt", "Pt", "Pt", "Ta", "Ta", "Ta", "Ta", "Pt", "Pt", "Pt", "Pt", "Pt", "Pt", "Pt", "Pt", "Ta", "Ta", "Ta", "Ta", "Pt", "Pt", "Pt", "Pt", "Te", "Te", "Te", "Te", "Te", "Cd", "Cd", "Cd", "Cd", "Cd", "Te", "Te", "Te", "Te", "Te", "Zn", "Zn", "Zn", "Zn", "Zn", "Te", "Te", "Te", "Te", "Te", "Cd", "Cd", "Cd", "Cd", "Cd", "Te", "Te", "Te", "Te", "Te", "Zn", "Zn", "Zn", "Zn", "Zn", "Te", "Te", "Te", "Te", "Te", "Cd", "Cd", "Cd", "Cd", "Cd", "Te", "Te", "Te", "Te", "Te", "Zn", "Zn", "Zn", "Zn", "Zn", "Te", "Te", "Te", "Te", "Te", "Cd", "Cd", "Cd", "Cd", "Cd", "Te", "Te", "Te", "Te", "Te", "Zn", "Zn", "Te", "Zn", "Te", "Zn", "Te", "Te", "Te", "Pt", "Pt", "Pt", "Pt", "Pt", "Ta", "Ta", "Ta", "Ta", "Pt", "Pt", "Pt", "Pt", "Pt", "Pt", "Pt", "Pt", "Ta", "Ta", "Ta", "Ta", "Pt", "Pt", "Pt", "Pt", "Pt", "Pt", "Pt", "Pt", "Ta", "Ta", "Ta", "Ta", "Pt", "Pt", "Pt", "Pt", "Pt", "Pt", "Pt", "Pt", "Ta", "Ta", "Ta", "Ta", "Pt", "Pt", "Pt", "Pt"], "cartesian_positions_angstrom": [[-1.132, 3.637, -16.99], [-3.568, 10.078, -17.05], [-5.797, 5.617, -16.996], [1.078, 8.203, -17.038], [-1.257, 6.312, -16.432], [1.01, 10.785, -16.425], [-5.73, 8.518, -16.378], [-3.471, 12.938, -16.402], [-3.422, 4.673, -15.742], [-1.3, 8.998, -15.736], [3.254, 6.747, -15.672], [1.012, 2.245, -15.554], [0.931, 5.206, -15.063], [-1.276, 11.797, -15.112], [3.263, 9.578, -15.069], [-3.661, 7.544, -15.035], [-1.264, 3.289, -14.477], [1.009, 7.812, -14.508], [-5.682, 5.498, -14.411], [-3.411, 10.304, -14.434], [1.093, 10.638, -13.773], [-1.256, 6.272, -13.677], [-6.151, 7.905, -13.759], [-7.756, 4.028, -13.61], [-3.36, 4.533, -12.828], [-1.103, 8.949, -12.891], [0.538, 4.324, -12.55], [2.989, 8.52, -12.542], [-4.634, 9.241, -12.116], [-6.878, 6.006, -11.584], [-2.415, 11.941, -11.24], [-2.372, 6.824, -11.019], [-2.278, 1.909, -10.959], [2.375, 6.398, -10.609], [0.072, 2.232, -9.412], [-0.139, 11.186, -9.442], [-4.648, 6.632, -9.38], [-0.059, 6.714, -9.289], [-4.258, 11.223, -9.066], [-4.456, 4.466, -7.87], [-4.458, 8.823, -7.834], [-0.004, 0.117, -7.788], [-0.008, 4.44, -7.84], [-0.016, 8.986, -7.847], [-6.702, 4.468, -6.376], [2.234, 4.468, -6.376], [2.234, 8.936, -6.376], [-2.234, 4.468, -6.376], [-2.234, 8.936, -6.376], [-2.234, 11.169, -4.653], [-6.702, 6.702, -4.653], [2.234, 6.702, -4.653], [-2.234, 2.234, -4.653], [-2.234, 6.702, -4.653], [0.0, 11.169, -2.929], [-4.468, 6.702, -2.929], [-4.468, 11.169, -2.929], [0.0, 2.234, -2.929], [0.0, 6.702, -2.929], [-4.468, 4.468, -1.464], [-4.468, 8.936, -1.464], [0.0, 0.0, -1.464], [0.0, 4.468, -1.464], [0.0, 8.936, -1.464], [-6.702, 4.468, 0.0], [2.234, 4.468, 0.0], [2.234, 8.936, 0.0], [-2.234, 4.468, 0.0], [-2.234, 8.936, 0.0], [-2.234, 11.169, 1.724], [-6.702, 6.702, 1.724], [2.234, 6.702, 1.724], [-2.234, 2.234, 1.724], [-2.234, 6.702, 1.724], [0.0, 11.169, 3.447], [-4.468, 6.702, 3.447], [-4.468, 11.169, 3.447], [0.0, 2.234, 3.447], [0.0, 6.702, 3.447], [-4.468, 4.468, 4.912], [-4.468, 8.936, 4.912], [0.0, 0.0, 4.912], [0.0, 4.468, 4.912], [0.0, 8.936, 4.912], [-6.702, 4.468, 6.376], [2.234, 4.468, 6.376], [2.234, 8.936, 6.376], [-2.234, 4.468, 6.376], [-2.234, 8.936, 6.376], [-2.261, 11.165, 8.112], [-6.681, 6.719, 8.161], [2.258, 6.695, 8.111], [-2.194, 2.237, 8.106], [-2.246, 6.712, 8.107], [0.008, 6.36, 9.749], [0.016, 2.517, 9.812], [-4.495, 2.351, 9.796], [-4.41, 6.465, 9.85], [-4.51, 11.064, 10.034], [0.001, 8.817, 10.165], [-8.897, 4.629, 10.718], [2.051, 9.027, 12.235], [-4.222, 7.233, 12.289], [-6.562, 4.183, 12.376], [-4.919, 11.061, 12.842], [-1.374, 7.883, 12.888], [-2.849, 3.737, 12.934], [1.534, 4.574, 13.051], [-0.059, 0.478, 13.355], [-3.246, 9.296, 14.046], [-4.951, 5.401, 14.087], [1.46, 7.129, 14.035], [-0.5, 3.147, 14.247], [1.679, 10.345, 14.652], [-0.755, 5.799, 14.789], [-5.348, 7.874, 14.788], [-3.065, 12.228, 14.827], [-0.53, 8.682, 15.328], [-7.391, 6.028, 15.411], [-5.136, 10.665, 15.442], [-2.808, 4.138, 15.553], [-2.945, 6.955, 15.956], [-0.713, 11.43, 15.943], [1.446, 4.523, 16.058], [3.658, 8.978, 16.023], [-2.893, 9.676, 16.736], [-5.132, 5.176, 16.767], [1.502, 7.36, 16.712], [-0.738, 2.816, 16.826], [1.438, 10.01, 17.317], [-0.793, 5.588, 17.345], [-5.068, 8.121, 17.351], [-2.797, 12.602, 17.404], [-0.79, 8.424, 18.107], [-5.115, 10.905, 18.155], [-3.012, 3.875, 18.231], [-7.373, 6.418, 18.142], [-2.99, 6.779, 18.713], [1.532, 4.693, 18.744], [-0.742, 11.245, 18.726], [3.772, 9.129, 18.738], [-2.991, 9.453, 19.394], [1.592, 7.516, 19.379], [-5.214, 5.03, 19.421], [-0.567, 3.087, 19.466], [-0.706, 5.891, 20.138], [-5.305, 7.835, 20.124], [1.575, 10.354, 20.122], [-3.04, 12.284, 20.137], [-0.673, 8.587, 20.775], [-5.226, 10.683, 20.777], [-2.901, 4.12, 20.854], [-7.449, 6.203, 20.792], [-2.898, 6.998, 21.396], [1.465, 4.495, 21.404], [-0.622, 11.419, 21.397], [3.73, 8.97, 21.372]]}}], "notes_on_the_results": {"notes": ["in cell 4 the two interfaces together are rich in the semiconductor's anions, as the search could choose among a face's endings and add atoms; a real contact with fewer to draw on could have another barrier", "the search could add or remove atoms at the chemical potentials given, as if from a reservoir, and the interface energy includes what that gained; had the two crystals been their only source, with pure elements left over or the alloy's proportions shifted, the same cells would give 1.73 J/m², or less if those elements reacted in turn", "along (001) this ordered alloy is a stack of pure planes, and the search tried only three of each face's four endings, so which parent compound's layer meets the contact, and a surplus of up to a plane, may come from that limit or from only a slight preference"]}, "run_times": ["structure search with the learned potential PET-MAD, 6 runs (109 to 166 atoms): 546 to 1,227 s each on 16 vCPUs (AMD EPYC, Intel Xeon).", "r²SCAN relaxation in our DFT code, 3 runs (109 to 160 atoms): 509 to 852 s each on 16 vCPUs (AMD EPYC, Intel Xeon).", "r²SCAN single point in our DFT code (109 atoms): 886 s on 16 vCPUs (AMD EPYC).", "r²SCAN single point in our DFT code, 3 runs (157 to 166 atoms): 201 to 360 s each on 60 vCPUs (AMD EPYC, Intel Xeon).", "r²SCAN relaxation in our DFT code (166 atoms): 1,367 s on 60 vCPUs (Intel Xeon)."]}